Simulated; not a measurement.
{"formula": "Mn2Pd4AlSn", "space_group": "R-3m", "property": "plasma frequency and Fermi velocity", "method": {"name": "r²SCAN", "program": "The DFT code and BoltzTraP2 26.3.1", "known_error": "In our tests on 28 metals, its plasma frequencies missed the measured ones by 13% in the median and were mostly too high, most of all in the magnets Fe and FeSn, at 1.7 and 2.6 times the measured."}, "notes": ["BoltzTraP2 interpolated the bands from 1248 irreducible k-points. The sums over the Fermi surface are at 300 K, without spin–orbit coupling. The plasma frequency is Drude's, unscreened. All electrons are taken to have one mean free path λ, which isn't calculated. Correlations that make electrons heavier are left out.", "These are the figures of the magnetic order that is given, and can change much with that order.", "The remaining notes are on the crystal's structure and ground state.", "r²SCAN can give a metal moments that are too large, or that the real one lacks, and can choose the wrong order."], "values": {"plasma_frequency_eV": 5.8, "rms_fermi_velocity_1e5_m_per_s": 7.69, "resistivity_times_mean_free_path_1e-16_ohm_m2": 12.0, "lowest_plasma_frequency_eV": 5.45, "highest_plasma_frequency_eV": 5.97, "resistivity_times_mean_free_path_along_best_axis_1e-16_ohm_m2": 11.3, "resistivity_times_mean_free_path_along_worst_axis_1e-16_ohm_m2": 13.8, "spin_polarisation_of_current_percent": 45}, "structure": {"cell": {"a": 4.424, "c": 21.864}, "sites": [["Mn", "6c", 0, 0, 0.2507], ["Pd", "6c", 0, 0, 0.1184], ["Pd", "6c", 0, 0, 0.3711], ["Al", "3a", 0, 0, 0], ["Sn", "3b", 0, 0, 0.5]], "relaxed_in": "r²SCAN", "starting_structure": "a calculated one, made by putting other elements into a structure from the Materials Project or the Crystallography Open Database and relaxing it with the learned potential PET-OMat"}, "ground_state": {"method": "r²SCAN", "program": "dft", "energy_above_hull_meV_per_atom": 9, "magnetic_order": "ferromagnetic"}, "notes_on_the_results": {"notes": ["The plasma frequency is 5.97 eV in the ab plane and 5.45 along c, with a root mean square of 5.80.", "The resistivity times λ is 11.3 × 10⁻¹⁶ Ω m² in the ab plane and 13.8 along c, with a harmonic mean of 12.0.", "The mean plasma frequency is 4.94 eV for the majority spin and 3.05 eV for the minority spin, which add in squares. In these sums the two spins have 0.16 and 0.17 states per eV and atom, with root-mean-square velocities of 9.35 and 5.65 × 10⁵ m/s. With one relaxation time, the current's spin polarisation is 45%, in favour of the majority spin."]}, "run_times": {"this_property": ["r²SCAN single point with band energies, 9 runs (8 atoms, 864 k-points, spin-polarised): from 13 s (bands at 88 k-points) to 23 s (bands at 416 k-points) on 16 vCPUs (AMD EPYC), summing to 2.8 min.", "BoltzTraP2, band interpolation and Boltzmann transport, 4 runs (8 atoms, 11 bands): from 24 s (169 irreducible k-points) to 33 s (1,248 irreducible k-points) on 4 vCPUs (AMD EPYC), summing to 1.8 min.", "Together these used 52 vCPU-minutes."]}}